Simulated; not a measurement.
{"material": "Al(111) on PtSi(210) (MnP structure)", "family": "metal films on ceramics with which they would react", "design": {"metal": "Al(111)", "substrate": "PtSi(210)"}, "interface": "Al(111) on PtSi(210) (MnP structure)", "metal_structure": "fcc", "model": "A clean film on a clean face, at 0 K. It is strained to a common cell with at least six of its atoms to a layer, and never to a smaller one or a multiple of that, even where the two lattices match, so it usually meets the face at many different sites. The work of adhesion is the work to part them, or twice the metal's surface energy if that is less. The contact angle follows from it by the Young–Dupré equation.", "method": "r²SCAN+rVV10 with PAW at 450 eV, in the DFT code. The learned potential PET-MAD searched for the face's reconstruction and the film's placing, and DFT relaxed the lowest that it found, with the ceramic's lower half held and the film's outer layers rigid. There is no dipole correction. Each material's crystal and surface energy, and an insulator's band edges, were calculated once beforehand, and aren't among this design's timed runs.", "check_against_measurements": {"summary": "This method failed its check. On 45 pairs that would react, changes in the work of adhesion were 1.3 J/m² from those of liquid drops, mostly read at second hand, where 0.45 was allowed and predicting none gives 0.94. Under half of the large changes had the right sign. The drops' works were divided by 0.78, for temperature. A real drop lies on the products of its reaction, while this film lies on the unreacted crystal. The angle was not scored, and the height and any barrier are unchecked.", "properties": {}}, "work_of_adhesion_J_per_m2": 2.06, "work_to_part_J_per_m2": 2.41, "work_to_part_before_sides_relax_J_per_m2": 2.85, "work_to_part_by_PET_MAD_J_per_m2": 2.01, "given_back_as_sides_relax_J_per_m2": {"film": 0.27, "ceramic": 0.17}, "contact_angle_degrees": 0, "metal_surface_energy_J_per_m2": 1.03, "ceramic_surface_energy_mean_of_both_faces_J_per_m2": 1.63, "first_layer_above_highest_ceramic_atom_angstrom": 1.86, "first_layer_to_nearest_ceramic_atom": {"Al–Si": {"least_angstrom": 2.52, "mean_angstrom": 2.81, "film_atoms": 8, "film_atoms_near_the_least": 6, "near_means_within_angstrom": 0.35}, "Al–Pt": {"least_angstrom": 2.53, "mean_angstrom": 2.73, "film_atoms": 8, "film_atoms_near_the_least": 6, "near_means_within_angstrom": 0.35}}, "in_the_top_angstrom_of_a_cell_of_the_bare_face": "2 Si and 2 Pt", "area_angstrom2": 54.1, "film_principal_strains": [0.0518, -0.0667], "angle_as_laid_between_film_shortest_in_plane_bond_and_face_shortest_repeat_degrees": 0.0, "k_mesh": [4, 3, 1], "crystals": ["PtSi is indexed in Pnma, with a = 5.602 Å, b = 3.598 Å, c = 5.934 Å, as DFT relaxed it. It started from the Crystallography Open Database's entry 2106969, which PET-MAD relaxed first."], "structure_relaxed_by_PET_MAD": {"cell_angstrom": [[0.0, 5.934, 0.0], [-9.12, 0.0, 0.0], [0.0, 0.0, 28.117]], "elements": ["Si", "Si", "Pt", "Pt", "Pt", "Pt", "Si", "Si", "Si", "Si", "Pt", "Pt", "Pt", "Pt", "Si", "Si", "Si", "Si", "Pt", "Pt", "Pt", "Pt", "Si", "Si", "Si", "Si", "Pt", "Pt", "Pt", "Pt", "Si", "Si", "Al", "Al", "Al", "Al", "Al", "Al", "Al", "Al", "Al", "Al", "Al", "Al", "Al", "Al", "Al", "Al", "Al", "Al", "Al", "Al", "Al", "Al", "Al", "Al", "Al", "Al", "Al", "Al", "Al", "Al", "Al", "Al"], "positions_angstrom": [[-1.328, 3.705, 5.5], [-5.888, 5.193, 5.501], [-3.506, 4.781, 5.881], [-8.067, 4.117, 5.883], [-4.966, 1.045, 6.846], [-0.406, 1.92, 6.846], [-2.42, 0.64, 6.981], [-6.98, 2.326, 6.982], [-8.96, 5.568, 7.447], [-4.399, 3.331, 7.444], [-6.331, 4.703, 8.015], [-1.772, 4.196, 8.015], [-7.828, 1.145, 8.986], [-3.268, 1.822, 8.986], [-5.278, 0.489, 9.333], [-0.718, 2.478, 9.333], [-7.192, 3.398, 9.774], [-2.632, 5.502, 9.773], [-0.047, 4.772, 10.139], [-4.606, 4.13, 10.14], [-1.512, 1.169, 11.185], [-6.071, 1.795, 11.186], [-8.121, 0.459, 11.681], [-3.562, 2.505, 11.682], [-5.497, 5.393, 12.034], [-0.936, 3.508, 12.036], [-2.948, 4.772, 12.338], [-7.505, 4.128, 12.334], [-4.467, 1.093, 13.496], [-9.026, 1.872, 13.493], [-2.003, 0.62, 13.637], [-6.564, 2.34, 13.634], [-3.194, 4.339, 14.834], [-10.034, 3.014, 15.612], [-7.763, 4.553, 14.827], [-5.488, 3.138, 15.776], [-3.238, 7.533, 15.722], [-10.054, 5.75, 15.78], [-7.801, 7.286, 15.718], [-5.475, 5.872, 15.609], [-3.889, 5.897, 17.895], [-10.785, 4.396, 18.033], [-8.497, 5.922, 18.05], [-6.226, 4.489, 18.032], [-3.938, 2.965, 18.05], [-10.752, 7.432, 17.933], [-8.449, 2.986, 17.9], [-6.192, 7.389, 17.93], [-4.63, 7.409, 20.314], [-2.349, 5.926, 20.314], [-9.19, 7.409, 20.314], [-6.91, 5.926, 20.314], [-4.63, 4.442, 20.314], [-2.349, 2.958, 20.314], [-9.19, 4.442, 20.314], [-6.91, 2.958, 20.314], [-3.109, 4.442, 22.617], [-9.95, 2.958, 22.617], [-7.67, 4.442, 22.617], [-5.389, 2.958, 22.617], [-3.109, 7.409, 22.617], [-9.95, 5.926, 22.617], [-7.67, 7.409, 22.617], [-5.389, 5.926, 22.617]]}, "structure_relaxed_by_DFT": {"cell_angstrom": [[0.0, 5.934, 0.0], [-9.12, 0.0, 0.0], [0.0, 0.0, 28.117]], "elements": ["Si", "Si", "Pt", "Pt", "Pt", "Pt", "Si", "Si", "Si", "Si", "Pt", "Pt", "Pt", "Pt", "Si", "Si", "Si", "Si", "Pt", "Pt", "Pt", "Pt", "Si", "Si", "Si", "Si", "Pt", "Pt", "Pt", "Pt", "Si", "Si", "Al", "Al", "Al", "Al", "Al", "Al", "Al", "Al", "Al", "Al", "Al", "Al", "Al", "Al", "Al", "Al", "Al", "Al", "Al", "Al", "Al", "Al", "Al", "Al", "Al", "Al", "Al", "Al", "Al", "Al", "Al", "Al"], "positions_angstrom": [[-1.328, 3.705, 5.5], [-5.888, 5.193, 5.501], [-3.506, 4.781, 5.881], [-8.067, 4.117, 5.883], [-4.966, 1.045, 6.846], [-0.406, 1.92, 6.846], [-2.42, 0.64, 6.981], [-6.98, 2.326, 6.982], [-8.96, 5.568, 7.447], [-4.399, 3.331, 7.444], [-6.331, 4.703, 8.015], [-1.772, 4.196, 8.015], [-7.828, 1.145, 8.986], [-3.268, 1.822, 8.986], [-5.278, 0.489, 9.333], [-0.718, 2.478, 9.333], [-7.233, 3.41, 9.761], [-2.674, 5.49, 9.761], [-0.073, 4.772, 10.136], [-4.635, 4.127, 10.137], [-1.56, 1.174, 11.155], [-6.12, 1.791, 11.156], [-8.163, 0.464, 11.648], [-3.603, 2.5, 11.648], [-5.531, 5.386, 12.03], [-0.971, 3.513, 12.029], [-2.97, 4.762, 12.32], [-7.53, 4.136, 12.32], [-4.502, 1.093, 13.447], [-9.063, 1.871, 13.446], [-2.045, 0.63, 13.578], [-6.606, 2.332, 13.578], [-3.215, 4.309, 14.794], [-10.04, 3.041, 15.562], [-7.776, 4.584, 14.795], [-5.517, 3.091, 15.716], [-3.244, 7.487, 15.67], [-10.078, 5.801, 15.717], [-7.804, 7.338, 15.668], [-5.479, 5.851, 15.561], [-3.896, 5.896, 17.886], [-10.79, 4.408, 17.99], [-8.5, 5.931, 17.992], [-6.23, 4.48, 17.989], [-3.94, 2.958, 17.992], [-10.758, 7.435, 17.9], [-8.456, 2.993, 17.886], [-6.198, 7.389, 17.899], [-4.633, 7.41, 20.25], [-2.353, 5.927, 20.25], [-9.193, 7.41, 20.25], [-6.913, 5.927, 20.25], [-4.633, 4.443, 20.25], [-2.353, 2.96, 20.25], [-9.193, 4.443, 20.25], [-6.913, 2.96, 20.25], [-3.113, 4.443, 22.553], [-9.953, 2.96, 22.553], [-7.673, 4.443, 22.553], [-5.393, 2.96, 22.553], [-3.113, 7.41, 22.553], [-9.953, 5.927, 22.553], [-7.673, 7.41, 22.553], [-5.393, 5.927, 22.553]]}, "work_of_adhesion_is_capped": "The calculated work to part is larger than the metal's own work of cohesion, so the work of adhesion is the latter. The work to part is the interface's, and a margin of under about 0.1 J/m² doesn't settle which would break first.", "notes_on_the_results": {"warnings": ["By PET-MAD's energies of known phases, these two would react, by 0.37 eV an atom. This is their contact before any new phase has grown."]}, "run_times": ["search of a film's placings with PET-MAD (64 atoms): 74 s on 16 vCPUs (AMD EPYC).", "r²SCAN+rVV10 relaxation of a slab, 5 runs (32 to 64 atoms): 42 to 130 s each on 16 vCPUs (AMD EPYC, Intel Xeon)."]}